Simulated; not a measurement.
{"film": "amorphous In–W oxide (In:W = 14:1)", "defect": "one added H", "series": "Added H atoms in amorphous In–W oxide (In:W = 14:1), from site to site", "method": "Plane-wave PAW DFT in our DFT code, at the one k-point (¼, ¼, ¼) and at the film's own fixed lattice. r²SCAN found the structures, with the middle of a smooth cutoff at 330 eV in the searches and then at 540 eV. HSE06, DD-PBE0 and HISS are single points at those structures, at 510 eV. DD-PBE0 has 1/ε∞ = 0.24 of exact exchange, by the film's calculated ε∞, and HISS is a double range-separated hybrid. An even number of electrons was relaxed without spin, and then tested for a lower magnetic state in r²SCAN, but in the hybrids' single points only at saddles with a narrow gap, and where W has about a fifth or more of r²SCAN's highest filled level. \"HSE06, relaxed\" is no single point, but has each structure converged again in HSE06. At each charge DFT relaxed starting structures about the site, and for a full shell that stayed there a learned potential proposed more. The lowest form at the site was taken, which needn't be the lowest in the cell. Where hops were searched, it then settled, step by step, into any lower minimum that it reaches with its electrons kept, either over less than 0.2 eV or, if that minimum is no hop away, by a way no higher than its lowest hop. Values are for the settled form unless they say otherwise. No search was made for single electrons on one or two W ions, which r²SCAN may not hold. H was searched throughout one sphere, of radius 3.5 Å about an O, so its forms lie at different places. At +1 it's a hydroxyl. At −1 it was searched as H⁻ on metal, and separately as a hydroxyl beside two electrons that metals trap within 4.2 Å of the H, and a level takes the lower of those in each method unless it says otherwise. That second search mostly began by drawing two metals together as the O between them made way, or by making room for a lone pair on any Sn, Sb or Ge. It had no learned potential, hops or settling, so how fast its form arises is unknown, and charge 0 wasn't started from it. A hop moves an O or H by over 1.5 Å to another site, or changes what an H is bonded to. It keeps any trapped electrons at every minimum and saddle on its way, and in r²SCAN has a barrier back of at least 0.15 eV. Its barrier is r²SCAN's highest saddle over the start, with no zero-point energy or correction for images. Where it has several, those within 0.1 eV of that one were tested too, and some lower ones, as where its prefactor is large. Its rate adds the waiting time over any of them that lengthens the wait by a quarter or more in some method. An untested one may still be the slowest. A rate is along that one way, and counts no time in any minimum but the start. A hop's end may fall further. A single hop may be undone, so these aren't the activation energies of diffusion. Climbing-image nudged elastic bands (NEBs) ran towards the likeliest neighbouring minima. A saddle was sought at each hump, and any that converged was relaxed down both sides, until saddles, or NEBs with no hump, joined the two ends, or a few rounds had run. The lowest hops found are given, with each sort of end in turn. Rates are from harmonic transition-state theory with quantum modes and no thermal expansion, times Skodje and Truhlar's tunnelling factor for a parabolic barrier. A prefactor is one saddle's rate divided by exp(−barrier/kT), so it includes the zero-point energy, which the barrier leaves out. Every method's rate has r²SCAN's prefactor, in which any other mode within 15 cm⁻¹ of zero counts as 15. The modes are the whole cell's, at the lower cutoff. Structures and charges are r²SCAN's. A metal counts as bonded to O and to H within 2.65 and 2.45 Å for In and 2.55 and 2.25 Å for W. A bond to O is broken or made if it passes that by 0.15 Å on both sides. Coordinates are in Å from the O, the vacant site, the H or the middle of two H.", "film's_making": "The film is modelled by 6 cubic and periodic cells of 156 atoms, with no surface and no hydrogen of their own. They're fully oxidised (In at +3, W at +6), so no cation dopes them, and they have no carriers. A learned potential cooled each from a melt, at 30 K/ps from 1,900 to 700 K, at no pressure. Its cations began mixed at random, and cells so small can't show whether they would separate. 1 more of this film's cells was dropped for beginning to crystallise. r²SCAN relaxed the cells to zero pressure, though a cube keeps a shear stress, mostly of 1 to 2 GPa, and aged them: it put a vacancy (neutral, and +2) or a proton at each O, or a hydride beside each metal atom, relaxed, undid that and relaxed again, and kept forms that were over 0.04 eV lower with no O–O or metal–metal bond. A wider search can still find lower ones. A sputtered or ALD film isn't made so, and its structure may differ.", "known_errors": "A random sample of defects was repeated, across some tens of amorphous oxides of In or Sn with various other cations. At the same structures, 55 r²SCAN barriers differed in VASP by 0.04 eV (root mean square; 5% of their mean). Against the RPA at the same structures, 227 barriers differed by 14% of their mean in r²SCAN, 8% in HSE06, 7% in DD-PBE0 and 18% in HISS (root mean squares). On average r²SCAN's were 7% lower, and HISS's 7% higher. The following tests are of the same methods in amorphous In–Ga–Zn oxides, and not in this film. At 34 sites r²SCAN's search was repeated with twice the effort and another seed. Of their 50 lowest barriers, 37 stayed within 0.05 eV. The rest moved by a median of 24%, and three several-fold, mostly as the defect began in another form. At the full cutoff and with opposite finite differences, 12 hops' r²SCAN prefactors moved by 0.08 of a decade (root mean square; 20%), but the harmonic approximation itself wasn't tested. Converged again in cells eight times as large, in r²SCAN at the lower cutoff, 61 barriers moved by 0.10 eV (root mean square; 12% of their mean), and most where the defect rearranges the film widely. Nine more had saddles whose filled level lay over r²SCAN's conduction edge or within 0.3 eV of it, and at least four of those ionised. Even with their electrons kept at the defect, the nine fell by 25% on average (17% in HSE06 at those structures), and two by over 75%. ", "lab_check": "Nothing that this method gives for defects in this film has been checked against measurements. Against six measured amorphous oxides with Sn or Mg, HSE06's gaps were on average 31% too narrow, and HISS's and DD-PBE0's 12 and 15% off (root mean squares). What follows is of the same method in oxides of In, Ga and Zn alone. We found no measurement of single hops in a film, or of H⁻'s, so only H⁺'s long-range diffusion was tested. For H⁺ in crystalline In₂O₃, HSE06's diffusivity at 450 °C was 6 times the measured one, within our bar of 30 times, but its activation energy was 44% (0.21 eV) too high, which misses our bar of 25%. In amorphous InGaZnO₄, HSE06's diffusivity (a geometric mean of eight cells) was off from four measured ones by a factor of 12 (from the logarithms' root mean square), within the bar of 30, being about 12 times too low at 100 °C and 19 times too high at 400. Its activation energy was 54% (0.44 eV) over the slope through those four, which misses the bar of 25%, and the other methods' were 46 to 68% over. The search was widened after the first comparison, in which HSE06 had a factor of 14 and 61%. The four are from one study, by way of a later paper's figure, of films rich in H whose ratio we took to be 1:1:1, and don't lie on one line: deuterium's slope up to 200 °C is 0.89 eV, and H's from 300 °C is 1.29. In crystalline ZnO, where we set no bar as measured slopes disagree, HSE06's diffusivity at 300 °C was about 85 times two measured ones, which traps may lower. Models of films' anneals and transistors' drift that were built on like calculations have missed their tests against measurements.", "cell": {"atoms": "In56 W4 O96", "side_Å": 12.61, "film's_density_g/cm³": 7.04}, "site": "cell 5, site 91, an O that was chosen at random, apart from its cell's others", "charges": [{"charge": "+1", "start": {"hydrogen_is": "a hydroxyl", "hydrogen": [{"nearest_O_Å": 1.028, "next_O_Å": 1.42, "between_those_O_Å": 2.45, "nearest_O's_metals": "In at 2.12 Å (5 O), In at 2.16 Å (5 O), In at 2.33 Å (6 O)", "Bader_charge_e": 0.64}]}, "search": "35 relaxations at neighbouring places, 35 NEBs and 49 saddles", "hops": [{"hop": "the proton moves to another O", "saddles_on_the_way": 4, "at_the_highest": "a rearrangement on the way", "H_moves_Å": [1.45], "film's_change": {"furthest_move": "O by 2.34 Å", "move_over_0.5_Å": "16 O and 8 In", "bonds_broken": "10 In–O", "bonds_made": "12 In–O"}, "saddle": {"its_unstable_mode_moves_most": "O", "hydrogen": [{"nearest_O_Å": 1.071, "next_O_Å": 1.35, "between_those_O_Å": 2.41, "nearest_O's_metals": "In at 2.12 Å (6 O), In at 2.24 Å (6 O), In at 2.37 Å (6 O)", "Bader_charge_e": 0.63}], "moving_O's_metals": "In at 1.99 Å (6 O), In at 2.00 Å (6 O)", "atoms_within_3.5_Å_of_the_moving_O_xyz": "O 0.00 0.00 0.00; H 0.83 0.09 -1.06; In -1.35 -1.16 -0.90; In 0.34 1.53 1.24; O 1.56 0.01 -1.84; O 0.23 -2.53 -1.09; O -1.44 0.85 2.31; O -1.53 -1.88 1.59; O 2.39 1.60 0.49; O 0.88 0.16 2.90; In 0.58 -2.87 0.86; O -2.75 0.41 -1.37; W -0.85 -0.72 2.93; O -1.11 2.94 0.32; O 2.58 -1.73 0.84; In 3.32 -0.05 -0.45", "imaginary_wavenumber_cm⁻¹": 80}, "end": {"hydrogen_is": "a hydroxyl", "hydrogen": [{"nearest_O_Å": 1.0, "next_O_Å": 1.68, "between_those_O_Å": 2.55, "nearest_O's_metals": "In at 2.23 Å (6 O), In at 2.24 Å (6 O), In at 2.35 Å (6 O)", "Bader_charge_e": 0.59}]}, "end_over_the_start_eV": {"r²SCAN": 0.68, "HSE06": 0.99, "DD-PBE0": 0.96, "HISS": 1.38, "HSE06, relaxed": 0.96}, "barrier_eV": {"r²SCAN": 0.98, "HSE06": 1.11, "DD-PBE0": 1.1, "HISS": 1.34, "HSE06, relaxed": 1.04}, "barrier's_range_across_methods": {"eV": 0.36, "percent_of_their_mean": 32}, "zero-point_change_eV": -0.08, "other_saddles_that_slow_it": [{"over_r²SCAN's_highest_eV": {"r²SCAN": -0.18, "HSE06": 0.02, "DD-PBE0": 0.0, "HISS": 0.23}, "imaginary_wavenumber_cm⁻¹": 965, "zero-point_change_eV": -0.17, "prefactor_THz": {"100 °C": 1400.0, "250 °C": 500.0, "400 °C": 310.0}}, {"over_r²SCAN's_highest_eV": {"r²SCAN": -0.26, "HSE06": -0.17, "DD-PBE0": -0.18, "HISS": -0.13}, "imaginary_wavenumber_cm⁻¹": 59, "zero-point_change_eV": -0.03, "prefactor_THz": {"100 °C": 22.0, "250 °C": 23.0, "400 °C": 25.0}}], "rates": {"100 °C": {"prefactor_THz": 890.0, "log10_of_the_rate_per_second": {"r²SCAN": 1.7, "HSE06": -0.4, "DD-PBE0": -0.2, "HISS": -6.0, "HSE06, relaxed": 0.6}, "range_in_decades": 7.7, "H's_rate_over_D's": 1.3}, "250 °C": {"prefactor_THz": 600.0, "log10_of_the_rate_per_second": {"r²SCAN": 5.3, "HSE06": 3.5, "DD-PBE0": 3.8, "HISS": -0.4, "HSE06, relaxed": 4.3}, "range_in_decades": 5.7, "H's_rate_over_D's": 1.2}, "400 °C": {"prefactor_THz": 490.0, "log10_of_the_rate_per_second": {"r²SCAN": 7.2, "HSE06": 5.8, "DD-PBE0": 5.9, "HISS": 2.7, "HSE06, relaxed": 6.3}, "range_in_decades": 4.5, "H's_rate_over_D's": 1.1}}, "notes": ["Its rates, and H's over D's (in r²SCAN), count the other saddles given too, while the barrier and the prefactor beside them are those of r²SCAN's highest alone. A height over it is from single points at both saddles, as the search left them, with spin tested only at a narrow gap. Relaxed HSE06 takes HSE06's."]}, {"hop": "the proton moves to another O", "saddles_on_the_way": 5, "H_moves_Å": [2.48], "film's_change": {"furthest_move": "O by 2.25 Å", "move_over_0.5_Å": "13 O and 6 In", "bonds_broken": "10 In–O", "bonds_made": "14 In–O"}, "saddle": {"its_unstable_mode_moves_most": "H", "hydrogen": [{"nearest_O_Å": 1.205, "next_O_Å": 1.23, "between_those_O_Å": 2.43, "nearest_O's_metals": "In at 2.18 Å (6 O), In at 2.19 Å (6 O), In at 2.40 Å (6 O), In at 2.63 Å (6 O)", "Bader_charge_e": 0.59}], "atoms_within_3.5_Å_of_the_moving_H_xyz": "H 0.00 0.00 0.00; O -0.64 0.61 -0.81; O 0.76 -0.50 0.83; In 2.09 -0.60 -0.85; In 0.41 2.01 1.16; In -2.28 -0.82 -0.79; O 2.12 1.45 -0.12; O -2.15 -0.76 1.37; O -0.75 -2.55 -0.43; In -0.50 -2.04 1.69; In -0.25 0.67 -2.97; O 1.25 -0.83 -2.83; O -0.01 3.39 -0.35; O -2.34 2.27 1.01; O -1.55 -1.23 -2.78; In -2.01 2.57 -1.03; O -0.55 1.54 3.03", "imaginary_wavenumber_cm⁻¹": 851}, "end": {"hydrogen_is": "a hydroxyl", "hydrogen": [{"nearest_O_Å": 0.987, "next_O_Å": 1.81, "between_those_O_Å": 2.8, "nearest_O's_metals": "In at 2.20 Å (6 O), In at 2.24 Å (6 O), In at 2.47 Å (6 O)", "Bader_charge_e": 0.59}]}, "end_over_the_start_eV": {"r²SCAN": 0.87, "HSE06": 1.07, "DD-PBE0": 1.05, "HISS": 1.33, "HSE06, relaxed": 1.04}, "barrier_eV": {"r²SCAN": 1.06, "HSE06": 1.31, "DD-PBE0": 1.29, "HISS": 1.67, "HSE06, relaxed": 1.29}, "barrier's_range_across_methods": {"eV": 0.61, "percent_of_their_mean": 46}, "zero-point_change_eV": -0.15, "other_saddles_that_slow_it": [{"over_r²SCAN's_highest_eV": {"r²SCAN": -0.13, "HSE06": -0.11, "DD-PBE0": -0.12, "HISS": -0.13}, "imaginary_wavenumber_cm⁻¹": 102, "zero-point_change_eV": -0.06, "prefactor_THz": {"100 °C": 19.0, "250 °C": 17.0, "400 °C": 17.0}}], "rates": {"100 °C": {"prefactor_THz": 980.0, "log10_of_the_rate_per_second": {"r²SCAN": 0.4, "HSE06": -3.2, "DD-PBE0": -2.8, "HISS": -7.8, "HSE06, relaxed": -2.8}, "range_in_decades": 8.2, "H's_rate_over_D's": 1.8}, "250 °C": {"prefactor_THz": 370.0, "log10_of_the_rate_per_second": {"r²SCAN": 4.1, "HSE06": 1.5, "DD-PBE0": 1.7, "HISS": -1.8, "HSE06, relaxed": 1.7}, "range_in_decades": 5.9, "H's_rate_over_D's": 1.4}, "400 °C": {"prefactor_THz": 230.0, "log10_of_the_rate_per_second": {"r²SCAN": 6.1, "HSE06": 4.1, "DD-PBE0": 4.2, "HISS": 1.5, "HSE06, relaxed": 4.3}, "range_in_decades": 4.6, "H's_rate_over_D's": 1.3}}, "notes": ["Its rates, and H's over D's (in r²SCAN), count the other saddle given too, while the barrier and the prefactor beside them are those of r²SCAN's highest alone. A height over it is from single points at both saddles, as the search left them, with spin tested only at a narrow gap. Relaxed HSE06 takes HSE06's."]}, {"hop": "the proton moves to another O", "saddles_on_the_way": 1, "H_moves_Å": [2.39], "film's_change": {"furthest_move": "O by 2.30 Å", "move_over_0.5_Å": "8 O and 3 In", "bonds_broken": "7 In–O", "bonds_made": "9 In–O and 1 W–O"}, "saddle": {"its_unstable_mode_moves_most": "H", "hydrogen": [{"nearest_O_Å": 1.005, "next_O_Å": 1.6, "between_those_O_Å": 2.53, "nearest_O's_metals": "In at 2.09 Å (6 O), In at 2.11 Å (6 O), In at 2.58 Å (7 O)", "Bader_charge_e": 0.61}], "atoms_within_3.5_Å_of_the_moving_H_xyz": "H 0.00 0.00 0.00; O -0.74 -0.11 0.67; O 0.56 0.17 -1.49; In -1.83 -0.74 -0.99; In -0.48 1.74 1.64; O 1.53 1.72 0.93; In 2.46 0.24 -0.24; O -0.52 -2.35 -0.86; O 1.78 -1.49 1.08; In -0.31 -2.60 1.14; In 1.08 -2.08 -2.09; O 0.07 0.43 3.34", "imaginary_wavenumber_cm⁻¹": 72}, "end": {"hydrogen_is": "a hydroxyl", "hydrogen": [{"nearest_O_Å": 1.004, "next_O_Å": 1.7, "between_those_O_Å": 2.69, "nearest_O's_metals": "In at 2.14 Å (6 O), In at 2.16 Å (6 O), W at 2.40 Å (7 O), In at 2.56 Å (6 O)", "Bader_charge_e": 0.6}]}, "end_over_the_start_eV": {"r²SCAN": 0.6, "HSE06": 0.71, "DD-PBE0": 0.69, "HISS": 0.87, "HSE06, relaxed": 0.63}, "barrier_eV": {"r²SCAN": 1.11, "HSE06": 1.29, "DD-PBE0": 1.28, "HISS": 1.57, "HSE06, relaxed": 1.22}, "barrier's_range_across_methods": {"eV": 0.47, "percent_of_their_mean": 36}, "zero-point_change_eV": -0.04, "rates": {"100 °C": {"prefactor_THz": 120.0, "log10_of_the_rate_per_second": {"r²SCAN": -0.8, "HSE06": -3.4, "DD-PBE0": -3.2, "HISS": -7.1, "HSE06, relaxed": -2.4}, "range_in_decades": 6.3, "H's_rate_over_D's": 0.9}, "250 °C": {"prefactor_THz": 110.0, "log10_of_the_rate_per_second": {"r²SCAN": 3.4, "HSE06": 1.6, "DD-PBE0": 1.7, "HISS": -1.1, "HSE06, relaxed": 2.3}, "range_in_decades": 4.5, "H's_rate_over_D's": 0.9}, "400 °C": {"prefactor_THz": 110.0, "log10_of_the_rate_per_second": {"r²SCAN": 5.8, "HSE06": 4.4, "DD-PBE0": 4.5, "HISS": 2.3, "HSE06, relaxed": 4.9}, "range_in_decades": 3.5, "H's_rate_over_D's": 0.9}}}]}, {"charge": "−1", "start": {"hydrogen_is": "H on metal", "hydrogen": [{"nearest_O_Å": 2.376, "its_metals": "In at 1.85 Å (6 O), In at 2.03 Å (5 O)", "Bader_charge_e": -0.45}]}, "search": "22 relaxations at neighbouring places, 14 NEBs and 18 saddles", "ionising": "It can give electrons to the conduction band, as it becomes a hydroxyl. In r²SCAN the lowest such way found has its top 0.69 eV over the start. That is only an upper bound, and has no rate, since the band lies well over its true edge at this k-point. That way is lower than any hop that was found at this charge, so in r²SCAN it would probably ionise first.", "hops": [{"hop": "H moves among the metals", "saddles_on_the_way": 1, "H_moves_Å": [2.39], "film's_change": {"furthest_move": "O by 1.29 Å", "move_over_0.5_Å": "14 O, 8 In and 1 W", "bonds_broken": "12 In–O and 1 W–O", "bonds_made": "11 In–O"}, "saddle": {"its_unstable_mode_moves_most": "H", "hydrogen": [{"nearest_O_Å": 2.231, "its_metals": "In at 1.85 Å (5 O), In at 1.88 Å (6 O)", "Bader_charge_e": -0.45}], "atoms_within_3.5_Å_of_the_moving_H_xyz": "H 0.00 0.00 0.00; In 1.01 0.42 1.49; In -0.05 -1.74 -0.71; O -0.39 2.06 0.77; O -1.93 -0.58 -1.04; O 1.75 -0.81 -1.41; In -2.26 1.13 0.24; O 1.26 -1.69 1.48; In 0.47 2.45 -1.19; O -0.44 -0.29 2.89; O 3.05 0.48 0.72; O -1.87 2.42 -1.39; O -0.29 0.81 -3.31; In 3.09 -1.59 -0.02", "imaginary_wavenumber_cm⁻¹": 208}, "end": {"hydrogen_is": "H on metal", "hydrogen": [{"nearest_O_Å": 2.32, "its_metals": "In at 1.78 Å (5 O), In at 2.02 Å (5 O)", "Bader_charge_e": -0.41}]}, "end_over_the_start_eV": {"r²SCAN": 0.25, "HSE06": 0.33, "DD-PBE0": 0.31, "HISS": 0.41, "HSE06, relaxed": 0.35}, "barrier_eV": {"r²SCAN": 0.93, "HSE06": 0.95, "DD-PBE0": 0.94, "HISS": 1.01, "HSE06, relaxed": 0.99}, "barrier's_range_across_methods": {"eV": 0.08, "percent_of_their_mean": 8}, "zero-point_change_eV": 0.0, "rates": {"100 °C": {"prefactor_THz": 8.2, "log10_of_the_rate_per_second": {"r²SCAN": 0.3, "HSE06": 0.1, "DD-PBE0": 0.2, "HISS": -0.7, "HSE06, relaxed": -0.5}, "range_in_decades": 1.0, "H's_rate_over_D's": 1.0}, "250 °C": {"prefactor_THz": 9.2, "log10_of_the_rate_per_second": {"r²SCAN": 4.0, "HSE06": 3.9, "DD-PBE0": 3.9, "HISS": 3.2, "HSE06, relaxed": 3.4}, "range_in_decades": 0.7, "H's_rate_over_D's": 1.0}, "400 °C": {"prefactor_THz": 9.8, "log10_of_the_rate_per_second": {"r²SCAN": 6.0, "HSE06": 5.9, "DD-PBE0": 6.0, "HISS": 5.4, "HSE06, relaxed": 5.6}, "range_in_decades": 0.6, "H's_rate_over_D's": 1.1}}}]}], "note_on_the_runs": "A run of rough relaxations has up to four, with the time of all and the steps of the longest.", "run_times": ["rough r²SCAN relaxations of a search, in our DFT code, 15 runs (157 atoms): 369 to 2,376 s each on 4 vCPUs (AMD EPYC, Intel Xeon).", "rough r²SCAN bands, with their saddles and descents, in our DFT code, 49 runs (157 atoms): 246 to 7,188 s each on 4 vCPUs (AMD EPYC, Intel Xeon).", "r²SCAN saddle search and single point, in our DFT code, 5 runs (157 atoms): 517 to 1,279 s each on 8 vCPUs (AMD EPYC, Intel Xeon).", "single points in HSE06, DD-PBE0, HISS, with the search for lower states, in our DFT code, 8 runs (157 atoms): 41 to 110 s each on one H100.", "HSE06 saddle search and single point, in our DFT code, 4 runs (157 atoms): 36 to 51 s each on one H100.", "r²SCAN relaxation and single point, in our DFT code, 4 runs (157 atoms): 223 to 765 s each on 8 vCPUs (AMD EPYC, Intel Xeon).", "HSE06 relaxation and single point, in our DFT code, 4 runs (157 atoms): 28 to 53 s each on one H100.", "the whole cell's rough r²SCAN force constants, by finite differences, in our DFT code, 9 runs (157 atoms): 161 to 284 s each on one H100.", "single points in r²SCAN, HSE06, DD-PBE0, HISS, with the search for lower states, in our DFT code, 5 runs (157 atoms): 50 to 71 s each on one H100."]}